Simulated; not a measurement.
{"formula": "CsRb3K4Br8", "space_group": "R-3m", "property": "electric field gradients and quadrupole couplings", "method": {"name": "r²SCAN+rVV10", "program": "dft", "known_error": "In our tests on 74 crystals, 83 quadrupole couplings of various elements lay typically 10% from the measured ones, and within 25% four times in five, though small ones can be far off."}, "notes": ["The gradients are for atoms at rest. Vzz is the tensor's principal value of largest size. A coupling is the size of eQVzz/h, for the isotope's tabulated quadrupole moment Q (Stone, IAEA, INDC(NDS)-0833, 2021). A site's number counts its element's sites in the structure's order.", "The remaining notes are on the crystal's structure and ground state.", "The gap of a halide in r²SCAN+rVV10 is typically 25 to 35% too narrow, by our tests."], "structure": {"cell": {"a": 9.514, "c": 23.474}, "sites": [["Cs", "3a", 0, 0, 0], ["Rb", "9e", 0.5, 0, 0], ["K", "3b", 0, 0, 0.5], ["K", "9d", 0.5, 0, 0.5], ["Br", "6c", 0, 0, 0.2458], ["Br", "18h", 0.1631, 0.8369, 0.5772]], "relaxed_in": "r²SCAN+rVV10", "starting_structure": "a calculated one from the Alexandria database"}, "values": {"sites": {"Cs": {"Vzz_1e21_V_per_m2": -2.06, "asymmetry": 0.0, "isotope": "133Cs", "quadrupole_coupling_size_MHz": 0.171, "highest_NQR_line_MHz": 0.037}, "Rb": {"Vzz_1e21_V_per_m2": -1.31, "asymmetry": 0.56, "isotope": "87Rb", "quadrupole_coupling_size_MHz": 4.22, "highest_NQR_line_MHz": 2.22}, "K1": {"Vzz_1e21_V_per_m2": 0.3, "asymmetry": 0.0, "isotope": "39K", "quadrupole_coupling_size_MHz": 0.432, "highest_NQR_line_MHz": 0.216}, "K2": {"Vzz_1e21_V_per_m2": 0.42, "asymmetry": 0.63, "isotope": "39K", "quadrupole_coupling_size_MHz": 0.612, "highest_NQR_line_MHz": 0.326}, "Br1": {"Vzz_1e21_V_per_m2": 0.076, "asymmetry": 0.0, "Vzz_axis": "along c", "isotope": "79Br", "quadrupole_coupling_size_MHz": 0.568, "highest_NQR_line_MHz": 0.284}, "Br2": {"Vzz_1e21_V_per_m2": -1.76, "asymmetry": 0.04, "Vzz_axis": "along its bonds to Cs and K", "isotope": "79Br", "quadrupole_coupling_size_MHz": 13.1, "highest_NQR_line_MHz": 6.57}}}, "ground_state": {"method": "r²SCAN+rVV10", "program": "dft", "energy_above_hull_meV_per_atom": 14, "magnetic_order": "none"}, "notes_on_the_results": {"notes": ["By Löwdin's projections, Br1's p orbital along the axis of Vzz holds 1.93 electrons, and the two across it 1.93 each on average; Br2's p orbital along the axis of Vzz holds 1.89 electrons, and the two across it 1.92 each on average. These counts move charge from anions to cations, so they compare only between sites with like neighbours, and to about 0.03 electron. In our tests an imbalance of under 0.2 electron followed the gradient poorly."]}, "run_times": {"this_property": ["r²SCAN+rVV10 single point with electric field gradients (16 atoms, 4×4×4 k-mesh): 33 s on 4 vCPUs (Intel Xeon).", "r²SCAN+rVV10 single point (16 atoms, 4×4×4 k-mesh): 55 s on 4 vCPUs (Intel Xeon).", "Together these used 5.9 vCPU-minutes."]}}